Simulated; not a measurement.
{"formula": "C10H10Br4I2N2O2U", "space_group": "P-1", "property": "electric field gradients and quadrupole couplings", "method": {"name": "r²SCAN+rVV10", "program": "dft", "known_error": "In our tests on 74 crystals, 83 quadrupole couplings of various elements lay typically 10% from the measured ones, and within 25% four times in five, though small ones can be far off."}, "notes": ["The gradients are for atoms at rest. Vzz is the tensor's principal value of largest size. A coupling is the size of eQVzz/h, for the isotope's tabulated quadrupole moment Q (Stone, IAEA, INDC(NDS)-0833, 2021). A site's number counts its element's sites in the structure's order. The gradients are calculated with harder PAW data than usual, which can change the gradients at elements other than U by about a tenth.", "Spin–orbit coupling is left out, which can move the gradients at and beside U and I. In our tests it moved some heavy elements' by next to nothing, and Bi's in Bi₂Se₃ by over half.", "Our tests had no ²H, and no ¹⁴N in a molecule. Where water or a CH₃, NH₃ or NH₄ group turns, a measured coupling is an average, and can be far smaller.", "The remaining notes are on the crystal's structure and ground state.", "In a crystal of molecules, the gap in r²SCAN+rVV10 was typically 35 to 45% narrower than by G₀W₀ in our tests.", "With spin–orbit coupling a gap in r²SCAN+rVV10 is usually too narrow, so it needn't be nearer the real one than the gap without."], "caution": "Some of these results are doubtful; see the notes after them.", "structure": {"cell": {"a": 7.645, "b": 8.284, "c": 8.592, "alpha": 88.56, "beta": 72.62, "gamma": 72.34}, "sites": [["N", "2i", 0.2496, 0.3244, 0.2545], ["H", "2i", 0.0948, 0.5107, 0.1394], ["H", "2i", 0.0941, 0.1137, 0.5749], ["H", "2i", 0.2221, 0.5004, 0.6738], ["H", "2i", 0.3784, 0.3291, 0.1745], ["H", "2i", 0.3993, 0.1397, 0.3735], ["U", "1a", 0, 0, 0], ["C", "2i", 0.0863, 0.6969, 0.5374], ["C", "2i", 0.0892, 0.5813, 0.6577], ["C", "2i", 0.0835, 0.4261, 0.2375], ["C", "2i", 0.0884, 0.2022, 0.4803], ["C", "2i", 0.2568, 0.2151, 0.3722], ["O", "2i", 0.0335, 0.0256, 0.1921], ["I", "2i", 0.3436, 0.7257, 0.3879], ["Br", "2i", 0.2648, 0.1768, 0.8521], ["Br", "2i", 0.302, 0.6856, 0.9301]], "relaxed_in": "r²SCAN+rVV10", "starting_structure": "a measured one from the Crystallography Open Database"}, "values": {"sites": {"N": {"Vzz_1e21_V_per_m2": 1.8, "asymmetry": 0.51, "isotope": "14N", "quadrupole_coupling_size_MHz": 0.89, "highest_NQR_line_MHz": 0.781}, "H1": {"Vzz_1e21_V_per_m2": 2.59, "asymmetry": 0.08, "isotope": "2H", "quadrupole_coupling_size_MHz": 0.179, "highest_NQR_line_MHz": 0.137}, "H2": {"Vzz_1e21_V_per_m2": 2.64, "asymmetry": 0.07, "isotope": "2H", "quadrupole_coupling_size_MHz": 0.183, "highest_NQR_line_MHz": 0.14}, "H3": {"Vzz_1e21_V_per_m2": 2.73, "asymmetry": 0.07, "isotope": "2H", "quadrupole_coupling_size_MHz": 0.189, "highest_NQR_line_MHz": 0.145}, "H4": {"Vzz_1e21_V_per_m2": 2.74, "asymmetry": 0.16, "isotope": "2H", "quadrupole_coupling_size_MHz": 0.19, "highest_NQR_line_MHz": 0.15}, "H5": {"Vzz_1e21_V_per_m2": 2.65, "asymmetry": 0.09, "isotope": "2H", "quadrupole_coupling_size_MHz": 0.183, "highest_NQR_line_MHz": 0.142}, "U": {"Vzz_1e21_V_per_m2": 64.7, "asymmetry": 0.03, "Vzz_axis": "towards a neighbouring O"}, "C1": {"Vzz_1e21_V_per_m2": -3.82, "asymmetry": 0.7}, "C2": {"Vzz_1e21_V_per_m2": 3.62, "asymmetry": 0.26}, "C3": {"Vzz_1e21_V_per_m2": -3.93, "asymmetry": 0.93}, "C4": {"Vzz_1e21_V_per_m2": 3.6, "asymmetry": 0.3}, "C5": {"Vzz_1e21_V_per_m2": -3.67, "asymmetry": 0.93}, "O": {"Vzz_1e21_V_per_m2": 0.177, "asymmetry": 0.57, "isotope": "17O", "quadrupole_coupling_size_MHz": 0.109, "highest_NQR_line_MHz": 0.031}, "I": {"Vzz_1e21_V_per_m2": 119, "asymmetry": 0.2, "isotope": "127I", "quadrupole_coupling_size_MHz": 1987, "highest_NQR_line_MHz": 591}, "Br1": {"Vzz_1e21_V_per_m2": 13.0, "asymmetry": 0.86, "isotope": "79Br", "quadrupole_coupling_size_MHz": 96.7, "highest_NQR_line_MHz": 54.0}, "Br2": {"Vzz_1e21_V_per_m2": -13.3, "asymmetry": 0.69, "isotope": "79Br", "quadrupole_coupling_size_MHz": 99.1, "highest_NQR_line_MHz": 53.4}}}, "ground_state": {"method": "r²SCAN+rVV10", "program": "dft", "energy_above_hull_meV_per_atom": 202, "magnetic_order": "none"}, "notes_on_the_results": {"notes": ["Where the asymmetry is near 1, Vzz's sign and axis say little.", "The remaining notes are on the crystal's structure and ground state.", "Its volume ends 5% smaller than in the measured structure from which it began. The calculation leaves out thermal and zero-point expansion."]}, "run_times": {"this_property": ["r²SCAN+rVV10 single point with electric field gradients (31 atoms, 80 k-points, 800 eV cutoff): 84 s on 16 vCPUs (AMD EPYC)."]}}